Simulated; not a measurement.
{"formula": "Mn5Ga6", "space_group": "C2/m", "property": "altermagnetism and spin splitting", "method": {"name": "r²SCAN", "program": "dft", "known_error": "Its classing of a given order agreed with a second analysis for all 137 antiferromagnets in our tests, so it is as sure as the calculated order and structure."}, "notes": ["These values belong to the calculated collinear order, which may well not be the real one, and another order would have others.", "The remaining notes are on the crystal's structure and ground state.", "r²SCAN can give a metal moments that are too large, or that the real one lacks, and can choose the wrong order.", "r²SCAN's large moments on Mn made several metals' volumes over 5% too large in our tests."], "caution": "The crystal's structure or ground state is in some doubt; see the notes after the results.", "values": {"is_altermagnet": false, "largest_spin_moment_within_a_sphere_μB": 3.54}, "structure": {"cell": {"a": 13.212, "b": 5.565, "c": 4.523, "beta": 95.93}, "sites": [["Mn", "2a", 0, 0, 0], ["Mn", "4i", 0.1647, 0, 0.6654], ["Mn", "4i", 0.334, 0, 0.3278], ["Ga", "4h", 0, 0.2606, 0.5], ["Ga", "8j", 0.1645, 0.2548, 0.1649]], "relaxed_in": "r²SCAN", "starting_structure": "a calculated one from the Alexandria database"}, "ground_state": {"method": "r²SCAN", "program": "dft", "energy_above_hull_meV_per_atom": 40, "magnetic_order": "antiferromagnetic"}, "notes_on_the_results": {"notes": ["In the calculated order, spins are parallel out to 2.84 Å, and opposed in all of the Mn1–Mn2 pairs at 3.53 Å and in all of the Mn2–Mn3 pairs at 3.55 Å. An element's sites are numbered as they come in the structure. The real crystal's pattern can be another.", "It isn't an altermagnet, since a translation takes one spin's atoms to the other's, which makes the two spins' bands the same at every k-point. None of the orders that were searched is one.", "The remaining notes are on the crystal's structure and ground state.", "The crystal's relaxation began in space group Immm with 11 atoms in the primitive cell, and didn't keep that symmetry.", "Against the structure on which the magnetic orders were first compared, the lowest one's relaxation strains the crystal by up to 13.3%."]}}